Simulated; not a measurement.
{"formula": "RbPdPaS3", "space_group": "Cmcm", "property": "electric field gradients and quadrupole couplings", "method": {"name": "r²SCAN+rVV10", "program": "dft", "known_error": "In our tests on 74 crystals, 83 quadrupole couplings of various elements lay typically 10% from the measured ones, and within 25% four times in five, though small ones can be far off."}, "notes": ["The gradients are for atoms at rest. Vzz is the tensor's principal value of largest size. A coupling is the size of eQVzz/h, for the isotope's tabulated quadrupole moment Q (Stone, IAEA, INDC(NDS)-0833, 2021). A site's number counts its element's sites in the structure's order.", "Spin–orbit coupling is left out, which can move the gradients at and beside Pa. In our tests it moved some heavy elements' by next to nothing, and Bi's in Bi₂Se₃ by over half.", "The remaining notes are on the crystal's structure and ground state.", "Few compounds of Pa have been made, so a missing competing phase is likelier than usual.", "With spin–orbit coupling a gap in r²SCAN+rVV10 is usually too narrow, so it needn't be nearer the real one than the gap without."], "caution": "The crystal's structure or ground state is in some doubt; see the notes after the results.", "values": {"sites": {"Rb": {"Vzz_1e21_V_per_m2": 2.89, "asymmetry": 0.66, "Vzz_axis": "along a", "isotope": "87Rb", "quadrupole_coupling_size_MHz": 9.32, "highest_NQR_line_MHz": 4.98}, "Pd": {"Vzz_1e21_V_per_m2": null}, "Pa": {"Vzz_1e21_V_per_m2": null}, "S1": {"Vzz_1e21_V_per_m2": 4.51, "asymmetry": 0.69, "isotope": "33S", "quadrupole_coupling_size_MHz": 7.56, "highest_NQR_line_MHz": 4.07}, "S2": {"Vzz_1e21_V_per_m2": 4.59, "asymmetry": 0.11, "isotope": "33S", "quadrupole_coupling_size_MHz": 7.69, "highest_NQR_line_MHz": 3.86}}}, "structure": {"cell": {"a": 4.003, "b": 14.313, "c": 10.155}, "sites": [["Rb", "4c", 0, 0.2563, 0.25], ["Pd", "4c", 0, 0.5375, 0.25], ["Pa", "4a", 0, 0, 0], ["S", "4c", 0, 0.9393, 0.25], ["S", "8f", 0, 0.377, 0.5446]], "relaxed_in": "r²SCAN+rVV10", "starting_structure": "a calculated one from the Alexandria database"}, "ground_state": {"method": "r²SCAN+rVV10", "program": "dft", "energy_above_hull_meV_per_atom": 0, "magnetic_order": "none"}, "notes_on_the_results": {"notes": ["In 10²¹ V/m², Vzz comes out as −0.95 (asymmetry 0.47) at Pd. That isn't given as a value, since it's what is left of large parts that cancel, on which our codes have disagreed.", "In 10²¹ V/m², Vzz comes out as +23.5 (asymmetry 0.32) at Pa. That isn't given as a value, since the f shell may be partly filled, and this calculation can't be relied on for which of its orbitals are filled.", "The remaining notes are on the crystal's structure and ground state.", "At its size, the gap in r²SCAN+rVV10 is typically 20 to 40% too narrow, by our tests, and can be under half the real one."]}, "run_times": {"this_property": ["r²SCAN+rVV10 single point with electric field gradients (12 atoms, 144 k-points): 81 s on 4 vCPUs (Intel Xeon)."]}}